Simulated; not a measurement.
{"formula": "Pd7ZnSb2As2", "space_group": "I4/mmm", "property": "relaxed structure and formation energy", "method": {"name": "r²SCAN", "program": "dft", "known_error": "On compounds other than oxides and halides in our tests, it missed measured formation enthalpies by 0.06 eV per atom and volumes by 1.6% on average. Its competing phases and elements may have used any of our builds. Put on one zero, their energies agreed within 0.13 meV per atom in nine of ten, but about one magnetic run in fifty ended in another state."}, "notes": ["A learned potential took the relaxation's first steps, and DFT finished it. No distortion of lower symmetry was looked for, except any that an order of spins or orbitals brings, so the crystal may be unstable against one.", "The values with spin–orbit coupling rest on a further run, with no atom moved. All the others leave it out.", "The hull is built from a list of measured and predicted phases of these elements, in the same method. Most of those were relaxed by a learned potential and then loosely by DFT, which in a few left the potential's cell as it was.", "In our tests the cohesive energies of 22 transition metals missed by 0.4 eV per atom on average, and a compound carries its elements' errors in proportion.", "The states at the Fermi level are averaged over about 0.1 eV.", "A label such as Pd1 counts that element's sites, in the structure's order.", "Our list of phases has no other structure of this formula, so none was compared."], "structure": {"cell": {"a": 3.874, "c": 30.053}, "sites": [["Pd", "2a", 0, 0, 0], ["Pd", "4e", 0, 0, 0.1976], ["Pd", "8g", 0, 0.5, 0.0661], ["Zn", "2b", 0, 0, 0.5], ["Sb", "4e", 0, 0, 0.2869], ["As", "4e", 0, 0, 0.1154]], "relaxed_in": "r²SCAN", "before_relaxation": {"source": "a calculated one from the Alexandria database", "space_group": "I4/mmm", "cell": {"a": 3.906, "c": 30.328}, "sites": [["Pd", "2a", 0, 0, 0], ["Pd", "4e", 0, 0, 0.1978], ["Pd", "8g", 0, 0.5, 0.0665], ["Zn", "2b", 0, 0, 0.5], ["Sb", "4e", 0, 0, 0.2871], ["As", "4e", 0, 0, 0.116]]}}, "values": {"formation_energy_eV_per_atom": -0.349, "energy_above_hull_meV_per_atom": 99, "cohesive_energy_eV_per_atom": 3.77, "band_gap_eV": 0.0, "states_at_fermi_level_per_eV_per_atom": 0.36, "unenhanced_sommerfeld_coefficient_mJ_per_K2_per_mol_of_atoms": 0.86, "density_g_per_cm3": 8.86, "volume_Å3_per_atom": 18.8, "magnetic_order": "none", "formation_energy_with_spin_orbit_eV_per_atom": -0.345, "band_gap_with_spin_orbit_eV": 0.0, "states_at_fermi_level_with_spin_orbit_per_eV_per_atom": 0.37, "dimensions_of_bonding": 3, "is_polar": false, "nearest_neighbours_Å": {"Pd–As": 2.44, "Pd–Sb": 2.69, "Pd–Zn": 2.74}, "neighbours": {"Pd1": "4 Zn at 2.74 Å and 8 Pd at 2.78 Å [cuboctahedron]", "Pd2": "1 As at 2.47 Å and 5 Sb (1 at 2.69 and 4 at 2.78 Å)", "Pd3": "2 As at 2.44 Å (105° apart), 6 Pd (4 at 2.74 and 2 at 2.78 Å) and 2 Zn at 2.78 Å", "Zn": "12 Pd (4 at 2.74 and 8 at 2.78 Å) [cuboctahedron]", "Sb": "5 Pd (1 at 2.69 and 4 at 2.78 Å) [square pyramid]", "As": "5 Pd (4 at 2.44 and 1 at 2.47 Å)"}, "shortest_distances_of_other_pairs_Å": {"Sb–Sb": 3.53, "Zn–Zn": 3.87}, "lowest_mixture_of_other_formulas": [{"formula": "Pd8Sb3", "space_group": "R-3c", "share_of_atoms": 0.458, "formation_energy_eV_per_atom": -0.45, "structure_is_from": "the Materials Project"}, {"formula": "PdAs2", "space_group": "Pa-3", "share_of_atoms": 0.25, "formation_energy_eV_per_atom": -0.345, "structure_is_from": "the Materials Project"}, {"formula": "PdZn", "space_group": "P4/mmm", "share_of_atoms": 0.167, "formation_energy_eV_per_atom": -0.596, "structure_is_from": "the Materials Project"}, {"formula": "Pd2Sb", "space_group": "Cmc2_1", "share_of_atoms": 0.125, "formation_energy_eV_per_atom": -0.446, "structure_is_from": "the Materials Project"}], "energy_above_that_mixture_meV_per_atom": 99}, "notes_on_the_results": {"notes": ["The formation energy is relative to fcc Pd (ferromagnetic in r²SCAN, unlike the real metal; the moments lower that metal by about 10 meV per Pd atom), hcp Zn, rhombohedral Sb and black As (not its usual form).", "No lower state came from starting with parallel spins."]}, "run_times": {"relaxation_and_ground_state": ["The learned potential PET-MAD, first guess at the structure, which DFT may not use (12 atoms): 16 s on 4 vCPUs (AMD EPYC).", "r²SCAN single point, 5 runs (12 atoms): from 15 s (243 k-points, light settings) to 31 s (243 k-points, spin-polarised, light settings) on 4 vCPUs (Intel Xeon), summing to 2.0 min.", "r²SCAN relaxation (12 atoms, 200 k-points, 5 steps): 13 s on 16 vCPUs (Intel Xeon).", "r²SCAN single point with band energies (12 atoms, 200 k-points, bands at 119 k-points): 13 s on 16 vCPUs (Intel Xeon).", "r²SCAN single point with density of states (12 atoms, 81 k-points, 648-point k-mesh for the density of states): 37 s on 4 vCPUs (Intel Xeon).", "r²SCAN+SOC single point with density of states (12 atoms, 81 k-points, 648-point k-mesh for the density of states): 35 s on 16 vCPUs (Intel Xeon).", "Together these used 28 vCPU-minutes."]}}